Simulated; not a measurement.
{"formula": "PbHg2S2I2", "space_group": "P4/mbm", "property": "orbital make-up of the electronic states", "method": {"name": "r²SCAN+rVV10, with Löwdin's projections of the states", "program": "our DFT code", "known_error": "In our tests on 61 crystals, our DFT code and VASP agreed within 0.05 eV on a centre and 1 point on a share nine times in ten, but another choice of orbitals often changes a share by 10 to 60% of itself, and typically moves a centre by 0.1 eV, or by 0.3 for an early metal's d and 0.7 for a metal's p."}, "notes": ["Our DFT code projects the states on free atoms' orbitals, made orthogonal by Löwdin's method, and our own script averages over energy, so counts and shares are approximate.", "A shell's centre is the mean energy of the middle 80% of its filled states, over all its element's atoms, and its marks are the means around their 10% and 90% points. Its count includes its share of the bonds, so a formally empty shell has one too.", "Energies are from the valence-band top, and states are counted down to −17 eV. A shell may have gaps between its marks, so its centre is a mean and needn't be a level. Weight in a distant band can pull a mark far out, and the centre too.", "The shares of the highest filled and the lowest empty state are means over any states that are degenerate with them. Those within 0.3 eV can differ, since a flatter band nearby can outweigh that state.", "The rest of the states lies in shells that aren't named, such as most elements' outer s, or in no orbital, as between the atoms. Most metals' empty p shells aren't projected on, so their neighbours' counts and shares take in part of that weight.", "These states are calculated without spin–orbit coupling, which would split Hg 5d, I 5p and Pb 6p.", "The remaining notes are on the crystal's structure and ground state.", "Without spin–orbit coupling, the gap in r²SCAN+rVV10 of a compound of Pb, Bi or Po can be far wider than the real one, as it is in PbTe and Bi₂Te₃.", "With spin–orbit coupling a gap in r²SCAN+rVV10 is usually too narrow, so it needn't be nearer the real one than the gap without."], "caution": "The crystal's structure or ground state is in some doubt; see the notes after the results.", "structure": {"cell": {"a": 13.591, "c": 4.593}, "sites": [["Pb", "4g", 0.1339, 0.6339, 0], ["Hg", "8j", 0.0873, 0.1677, 0.5], ["S", "8j", 0.0743, 0.7627, 0.5], ["I", "2a", 0, 0, 0], ["I", "2c", 0, 0.5, 0.5], ["I", "4g", 0.3086, 0.8086, 0]], "relaxed_in": "r²SCAN+rVV10", "starting_structure": "a calculated one from the Materials Project"}, "values": {"filled_shells": {"Pb 6s": {"electrons_per_atom": 2.0, "centre_eV": -7.0, "lower_mark_eV": -8.5, "upper_mark_eV": -1.8}, "Pb 6p": {"electrons_per_atom": 1.5, "centre_eV": null, "lower_mark_eV": null, "upper_mark_eV": -1.2}, "Hg 5d": {"electrons_per_atom": 9.9, "centre_eV": -6.33, "lower_mark_eV": -7.1, "upper_mark_eV": -5.5}, "S 3p": {"electrons_per_atom": 4.8, "centre_eV": -2.56, "lower_mark_eV": null, "upper_mark_eV": -0.6}, "I 5p": {"electrons_per_atom": 5.5, "centre_eV": -1.35, "lower_mark_eV": -3.6, "upper_mark_eV": -0.4}}, "shares_within_0.3_eV_of_the_valence_band_top_percent": {"I 5p": 55, "S 3p": 32, "Hg 5d": 5, "Pb 6s": 4, "Pb 6p": 1, "the rest": 3}, "shares_within_0.3_eV_of_the_conduction_band_bottom_percent": {"Pb 6p": 39, "S 3p": 17, "I 5p": 8, "Hg 5d": 2, "the rest": 33}, "shares_of_the_highest_filled_state_percent": {"S 3p": 53, "I 5p": 33, "Pb 6s": 12, "Hg 5d": 2, "the rest": 1}, "shares_of_the_lowest_empty_state_percent": {"Pb 6p": 47, "S 3p": 15, "I 5p": 6, "Hg 5d": 1, "Pb 6s": 1, "the rest": 30}}, "ground_state": {"method": "r²SCAN+rVV10", "program": "our DFT code", "energy_above_hull_meV_per_atom": 0, "magnetic_order": "none"}, "notes_on_the_results": {"notes": ["Part of Pb 6p lies far down, among the s bands, which pull its lower mark down to −12.3 eV, and can pull its centre too, which comes out at −3.66 eV, so neither is given as a value.", "Part of S 3p lies far down, among the s bands, which pull its lower mark down to −6.4 eV, so that isn't given as a value.", "The remaining notes are on the crystal's structure and ground state.", "The ground state's band edges weren't searched for again with spin–orbit coupling, so its gap with that may be too wide."]}, "run_times": {"this_property": ["Our DFT code, r²SCAN+rVV10 single point with density of states (28 atoms, 54 k-points, 192-point k-mesh for the density of states): 64 s on 16 vCPUs (AMD EPYC)."]}}